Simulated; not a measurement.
{"formula": "Mo2CoRh5", "space_group": "Amm2", "property": "altermagnetism and spin splitting", "method": {"name": "r²SCAN", "program": "dft", "known_error": "Its classing of a given order agreed with a second analysis for all 137 antiferromagnets in our tests, so it is as sure as the calculated order and structure."}, "notes": ["The remaining notes are on the crystal's structure and ground state.", "r²SCAN puts the magnetic metals Cr, Fe and Co too low in energy beside many of their compounds, so one that has been made can seem unstable, most of all where that element is among its competing phases.", "r²SCAN can give a metal moments that are too large, or that the real one lacks, and can choose the wrong order."], "values": {"is_altermagnet": false, "largest_spin_moment_within_a_sphere_μB": 1.82}, "structure": {"cell": {"a": 4.325, "b": 5.424, "c": 9.357}, "sites": [["Mo", "2a", 0, 0, 0], ["Mo", "2b", 0.5, 0, 0.3384], ["Co", "2a", 0, 0, 0.502], ["Rh", "2b", 0.5, 0, 0.8322], ["Rh", "4d", 0, 0.2504, 0.2534], ["Rh", "4e", 0.5, 0.2473, 0.5802]], "relaxed_in": "r²SCAN", "starting_structure": "a calculated one from the Open Quantum Materials Database"}, "ground_state": {"method": "r²SCAN", "program": "dft", "energy_above_hull_meV_per_atom": 24, "magnetic_order": "antiferromagnetic"}, "notes_on_the_results": {"notes": ["In the calculated order, spins are parallel out to 4.33 Å, and opposed in all of the Co–Co pairs at 5.41 Å and in none at 5.42 Å. The real crystal's pattern can be another.", "It isn't an altermagnet, since a translation takes one spin's atoms to the other's, which makes the two spins' bands the same at every k-point. None of the orders that were searched is one."]}}